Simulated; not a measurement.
{"formula": "Pd2ZrGa", "space_group": "Pmmn", "property": "optical response and colour of a metal", "method": {"name": "r²SCAN", "program": "dft", "known_error": "In our tests on 21 metals, its reflectance near 633 nm missed the measured one by 4 percentage points in the median, but by 19 to 28 in copper, TiN and AuAl₂, and in an earlier test by 38 in VN."}, "notes": ["The spectrum is that of independent particles, without local fields or spin–orbit coupling. The free electrons' damping isn't calculated, but taken as 0.1 eV. The transitions between bands are smeared by 0.1 eV, and their lifetimes, which would smooth peaks and dips, are left out.", "A reflectance is a flat surface's at normal incidence, and the colour is that of its mirror reflection in daylight. They and ε are means over polarisations. The film is free-standing and has that mean ε, and the sunlight is AM1.5G. The sphere is far smaller than the wavelength, and a value for a range is a mean over photon energy.", "The lowest plasmon is taken as the first energy at which ε₁ rises through zero with an ε₂ under 2, or under 5 if that zero is sharp. The strongest peak of energy loss can lie far higher. Over 8 eV ε₁ often grazes zero, so the plasmon can be many eV wide, and another zero could have counted. Its energy hasn't been tested against measurement."], "structure": {"origin_choice": 2, "cell": {"a": 4.743, "b": 5.743, "c": 4.791}, "sites": [["Pd", "4e", 0.25, 0.5031, 0.1774], ["Zr", "2a", 0.25, 0.25, 0.672], ["Ga", "2b", 0.25, 0.75, 0.7005]], "relaxed_in": "r²SCAN", "starting_structure": "a calculated one from the Alexandria database"}, "values": {"unscreened_plasma_energy_of_free_electrons_eV": 3.43, "least_unscreened_plasma_energy_over_polarisations_eV": 3.35, "polarisation_of_plasmon_and_onset": "none, as they are those of the mean ε", "lowest_plasmon_eV": 13.49, "interband_onset_eV": null, "reflectance_percent": {"450 nm": 48, "550 nm": 51, "633 nm": 53, "650 nm": 53}, "permittivity_at_633_nm": {"ε1": 5.5, "ε2": 24}, "interband_ε2": {"0.5 eV": 36, "0.75 eV": 30, "1 eV": 25, "1.25 eV": 22, "1.5 eV": 24, "2 eV": 24, "3 eV": 15, "5 eV": 11}, "colour_CIELAB": {"L*": 77, "a*": 1, "b*": 3, "C*": 3}, "sunlight_absorbed_by_an_opaque_piece_percent": 47, "daylight_through_a_10_nm_film_percent": 22, "width_of_hyperbolic_range_eV": 0.0, "absorption_of_a_small_sphere_in_water_um2_per_um3": {"400 to 700 nm": 13, "700 to 1350 nm": 4.6}, "mean_interband_ε2_from_800_to_2500_nm": 26}, "ground_state": {"method": "r²SCAN", "program": "dft", "energy_above_hull_meV_per_atom": 37, "magnetic_order": "none"}, "notes_on_the_results": {"notes": ["The free electrons' plasma energy is 3.43 eV (3.4 along a, 3.5 along b and 3.4 along c). The mean ε₁ first rises through zero at 0.68 eV, but with an ε₂ of 33 that is too damped to count as a plasmon. The lowest zero that is sharp, or has little loss, is the plasmon at 13.49 eV.", "The mean ε₂ of the transitions between bands is already over 1 at 0.3 eV, the lowest energy that is looked at, so no onset is given. A clear window, in which it stays under 1 just above the plasmon, is looked for only where the plasmon lies under 5 eV.", "At 633 nm, depending on the polarisation, it reflects 49% along a, 51% along b and 58% along c, a contrast of 9 points.", "The absorption of a small sphere of it in water has no strong, clear peak between 0.5 and 5 eV, but rises to 48 μm² per μm³ by 5 eV. The sphere's plasmon needs ε₁ near −3.5 and a small ε₂.", "From 2.44 eV to 3.11 eV, ε₁ is negative for one polarisation and positive for another, and that is the widest of several such stretches. But to count as hyperbolic it has to be larger in size than ε₂ in both, and no such range is 0.05 eV wide. Within that stretch it comes nearest at 2.72 eV, where ε is 6.5 + 17i along a, 2.6 + 13i along b and −2.7 + 18i along c.", "The remaining notes are on the crystal's structure and ground state.", "Another structure of this formula, one from Alexandria in space group P6_3/mmc, lies 22 meV per atom below the crystal."]}, "run_times": {"this_property": ["r²SCAN single point with independent-particle optics (8 atoms, 490 k-points, 245-point k-mesh for the optics, 132 bands, k·p interpolation between the k-points): 3.7 min on 4 vCPUs (Intel Xeon)."]}}